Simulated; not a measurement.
{"formula": "Cs2UO4", "space_group": "I4/mmm", "property": "band gap", "method": {"name": "HSE06, without phonons or spin–orbit coupling, but for the values that name the coupling", "program": "dft", "known_error": "In our three tests on gaps that end in an empty f level, HSE06 without spin–orbit coupling lay 0 to 1.1 eV above the measured optical gap."}, "notes": ["The change that spin–orbit coupling makes to the gap is from HSE06 made self-consistent with it.", "Coordinates of k are in the reciprocal axes of the conventional cell."], "structure": {"cell": {"a": 4.404, "c": 14.974}, "sites": [["Cs", "4e", 0, 0, 0.3445], ["U", "2a", 0, 0, 0], ["O", "4c", 0, 0.5, 0], ["O", "4e", 0, 0, 0.1284]], "relaxed_in": "r²SCAN", "starting_structure": "a calculated one from the Materials Project"}, "values": {"band_gap_eV": 3.67, "gap_type": "indirect", "valence_top_at": "zone-boundary point k = (0, 0, 1)", "conduction_bottom_at": "zone-boundary point k = (0.5, 0.5, 0.5)", "least_direct_gap_eV": 3.81, "least_direct_gap_at": "zone-boundary point k = (0, 0, 1)", "band_gap_with_spin_orbit_eV": 3.01, "least_direct_gap_with_spin_orbit_eV": 3.45}, "ground_state": {"method": "r²SCAN", "program": "dft", "energy_above_hull_meV_per_atom": 0, "band_gap_eV": 2.06, "band_gap_with_spin_orbit_eV": 1.54, "magnetic_order": "none"}, "run_times": {"this_property": ["HSE06 single point with band energies, 2 runs (7 atoms): 15 s (32 k-points, bands at 1 k-point) and 47 s (75 k-points, bands at 5 k-points) on 16 vCPUs (AMD EPYC).", "HSE06+SOC single point with band energies (7 atoms, 32 k-points, bands at 1 k-point): 54 s on 16 vCPUs (AMD EPYC).", "Together these used 31 vCPU-minutes."]}}